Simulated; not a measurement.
{"formula": "MnFeRu2", "space_group": "P4/mmm", "property": "Bader charges", "method": {"name": "r²SCAN, with Bader's analysis of the density", "program": "our DFT code", "known_error": "In our tests on over 100 crystals, our DFT code's and VASP's mean charges of an element differed by 0.01 e in the median, and by about 0.3 e at most, in perchlorates, where our DFT code's match a calculation with all the electrons."}, "notes": ["A Bader charge is not an oxidation state: in a salt it's usually smaller, and in an alloy it also counts how the atoms share the space.", "Our own script averages the atoms' charges, and gives any maximum of the density on a bond between two like atoms of a non-metal or metalloid to those atoms.", "Electrons between the atoms, as in an electride, count as an atom's unless the density has a maximum there.", "The remaining notes are on the crystal's structure and ground state.", "r²SCAN puts the magnetic metals Cr, Fe and Co too low in energy beside many of their compounds, so one that has been made can seem unstable, most of all where that element is among its competing phases.", "r²SCAN can give a metal moments that are too large, or that the real one lacks, and can choose the wrong order."], "caution": "The crystal's structure or ground state is in some doubt; see the notes after the results.", "values": {"mean_charges_e": {"Mn": 0.71, "Fe": 0.53, "Ru": -0.62}, "mean_basin_volumes_Å3": {"Mn": 9.9, "Fe": 10.3, "Ru": 16.3}}, "structure": {"cell": {"a": 4.197, "c": 3.003}, "sites": [["Mn", "1a", 0, 0, 0], ["Fe", "1c", 0.5, 0.5, 0], ["Ru", "2e", 0, 0.5, 0.5]], "relaxed_in": "r²SCAN", "starting_structure": "a calculated one from the Alexandria database"}, "ground_state": {"method": "r²SCAN", "program": "our DFT code", "energy_above_hull_meV_per_atom": 39, "magnetic_order": "antiferromagnetic"}, "notes_on_the_results": {"notes": ["The remaining notes are on the crystal's structure and ground state.", "The crystal's relaxation moved far from the starting structure."]}, "run_times": {"this_property": ["Our DFT code, r²SCAN single point with Bader charges (16 atoms, 1,024 k-points, spin-polarised): 89 s on 16 vCPUs (AMD EPYC)."]}}